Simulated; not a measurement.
{"formula": "LuMgAu2", "space_group": "Fm-3m", "property": "relaxed structure and formation energy", "method": {"name": "r²SCAN", "program": "our DFT code", "known_error": "On alloys and other crystals with few anions or none in our tests, it missed measured formation enthalpies by 0.05 eV per atom and volumes by 1.5% on average. Its competing phases and elements may have used any of our builds. Put on one zero, their energies agreed within 0.13 meV per atom in nine of ten, but about one magnetic run in fifty ended in another state."}, "notes": ["A learned potential took the relaxation's first steps, and DFT finished it. No distortion of lower symmetry was looked for, except any that an order of spins or orbitals brings, so the crystal may be unstable against one.", "The values with spin–orbit coupling rest on a further run, with no atom moved. All the others leave it out. In our tests on six compounds, our DFT code and VASP differed by 0.01 eV per atom on average in the coupling's effect on the formation energy.", "The hull is built from a list of measured and predicted phases of these elements, in the same method. Most of those were relaxed by a learned potential and then loosely by DFT, which in a few left the potential's cell as it was.", "In our tests the cohesive energies of 22 transition metals missed by 0.4 eV per atom on average, and a compound carries its elements' errors in proportion.", "The states at the Fermi level are averaged over about 0.1 eV.", "The formation energy is relative to hcp Lu (ferromagnetic in r²SCAN, unlike the real metal; the moments lower that metal by about 25 meV per Lu atom), hcp Mg and fcc Au.", "Our list of phases has no other structure of this formula, so none was compared.", "The relaxed crystal is itself among the listed phases, one from the Materials Project."], "values": {"formation_energy_eV_per_atom": -0.799, "energy_above_hull_meV_per_atom": 0, "cohesive_energy_eV_per_atom": 4.02, "band_gap_eV": 0.0, "states_at_fermi_level_per_eV_per_atom": 0.42, "unenhanced_sommerfeld_coefficient_mJ_per_K2_per_mol_of_atoms": 1.0, "density_g_per_cm3": 12.56, "volume_Å3_per_atom": 19.61, "magnetic_order": "none", "formation_energy_with_spin_orbit_eV_per_atom": -0.819, "band_gap_with_spin_orbit_eV": 0.0, "states_at_fermi_level_with_spin_orbit_per_eV_per_atom": 0.42, "dimensions_of_bonding": 3, "is_polar": false, "nearest_neighbours_Å": {"Lu–Au": 2.94, "Mg–Au": 2.94}, "neighbours": {"Lu": "8 Au at 2.94 Å and 6 Mg at 3.40 Å", "Mg": "8 Au at 2.94 Å and 6 Lu at 3.40 Å", "Au": "4 Lu at 2.94 Å, 4 Mg at 2.94 Å and 6 Au at 3.40 Å"}, "lowest_mixture_of_other_formulas": [{"formula": "Mg5Au3", "space_group": "I4/mcm", "share_of_atoms": 0.4, "formation_energy_eV_per_atom": -0.542, "structure_is_from": "Alexandria"}, {"formula": "LuAu", "space_group": "Cmcm", "share_of_atoms": 0.3, "formation_energy_eV_per_atom": -0.934, "structure_is_by_analogy": true}, {"formula": "LuAu2", "space_group": "I4/mmm", "share_of_atoms": 0.3, "formation_energy_eV_per_atom": -0.918, "structure_is_from": "the Materials Project"}], "energy_above_that_mixture_meV_per_atom": -27}, "structure": {"cell": {"a": 6.795}, "sites": [["Lu", "4a", 0, 0, 0], ["Mg", "4b", 0.5, 0.5, 0.5], ["Au", "8c", 0.25, 0.25, 0.25]], "relaxed_in": "r²SCAN", "before_relaxation": {"source": "a calculated one from the Materials Project", "space_group": "Fm-3m", "cell": {"a": 6.781}, "sites": [["Lu", "4a", 0, 0, 0], ["Mg", "4b", 0.5, 0.5, 0.5], ["Au", "8c", 0.25, 0.25, 0.25]]}}, "notes_on_the_results": {"notes": ["The LuAu in the mixture lies 17 meV per atom below a measured form, which is in space group Pm-3m (COD 1510226).", "No lower state came from starting with parallel or opposed spins."]}, "run_times": {"relaxation_and_ground_state": ["The learned potential PET-MAD, first guess at the structure, which DFT may not use (4 atoms): 10 s on 4 vCPUs (AMD EPYC).", "Our DFT code, r²SCAN single point, 8 runs: from 5 s (4 atoms, 432 k-points, light settings) to 18 s (8 atoms, 256 k-points, spin-polarised, light settings) on 4 vCPUs (Intel Xeon), summing to 72 s.", "Our DFT code, r²SCAN relaxation, 2 runs (4 atoms, 4 steps): 9 s (8×8×8 k-mesh) and 19 s (14×14×14 k-mesh) on 4 vCPUs (Intel Xeon).", "Our DFT code, r²SCAN single point with band energies (4 atoms, 8×8×8 k-mesh, bands at 108 k-points): 7 s on 4 vCPUs (Intel Xeon).", "Our DFT code, r²SCAN single point with density of states (4 atoms, 12×12×12 k-mesh): 13 s on 4 vCPUs (Intel Xeon).", "Our DFT code, r²SCAN+SOC single point with density of states (4 atoms, 12×12×12 k-mesh): 9 s on 16 vCPUs (Intel Xeon).", "Together these used 11 vCPU-minutes."]}}